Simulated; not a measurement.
{"formula": "CoC16N8H12", "space_group": "P-1", "property": "a calculation that gave no result", "of": {"calculation": "an absorption spectrum", "settings": {"gap": "HSE06", "wavelength": 589, "thickness": 500}}, "method": {"name": "an absorption spectrum, for the crystal as relaxed in r²SCAN+rVV10", "program": "dft"}, "notes": ["The remaining notes are on the crystal's structure and ground state.", "Without a U, the gap in r²SCAN+rVV10 of a compound with moments on an open d shell can be several times too narrow.", "r²SCAN+rVV10 can choose the wrong magnetic order, or give one to a crystal that really has none."], "structure": {"cell": {"a": 6.969, "b": 7.297, "c": 9.176, "alpha": 76.49, "beta": 69.9, "gamma": 62.5}, "sites": [["Co", "1a", 0, 0, 0], ["C", "2i", 0.0099, 0.4232, 0.4545], ["C", "2i", 0.0577, 0.1118, 0.2922], ["C", "2i", 0.1448, 0.7842, 0.6004], ["C", "2i", 0.1681, 0.6312, 0.522], ["C", "2i", 0.2083, 0.3231, 0.3407], ["C", "2i", 0.2321, 0.1719, 0.26], ["C", "2i", 0.283, 0.2707, 0.8738], ["C", "2i", 0.3217, 0.5516, 0.8991], ["N", "2i", 0.0846, 0.9493, 0.2175], ["N", "2i", 0.1943, 0.1622, 0.8906], ["N", "2i", 0.2647, 0.7139, 0.9392], ["N", "2i", 0.4034, 0.3731, 0.8464], ["H", "2i", 0.0115, 0.1257, 0.7137], ["H", "2i", 0.2477, 0.8416, 0.1907], ["H", "2i", 0.2832, 0.8279, 0.5751], ["H", "2i", 0.3277, 0.5581, 0.4378], ["H", "2i", 0.3508, 0.3603, 0.3137], ["H", "2i", 0.3901, 0.0972, 0.1747]], "relaxed_in": "r²SCAN+rVV10", "starting_structure": "a measured one from the Crystallography Open Database"}, "ground_state": {"method": "r²SCAN+rVV10", "program": "dft", "energy_above_hull_meV_per_atom": 222, "magnetic_order": "antiferromagnetic"}, "notes_on_the_results": {"notes": ["The electrons settled in another state when the spectrum was calculated.", "The remaining notes are on the crystal's structure and ground state.", "Its volume ends 6% smaller than in the measured structure from which it began. The calculation leaves out thermal and zero-point expansion."]}, "run_times": {"this_calculation": ["r²SCAN+rVV10 single point with independent-particle optics (74 atoms, 60 k-points, 1 k-point for the optics, 99 empty bands, spin-polarised): 4.3 min on 16 vCPUs (AMD EPYC)."]}}